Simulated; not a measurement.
{"formula": "La2HfO5", "space_group": "Cmcm", "property": "dielectric response", "method": {"name": "r²SCAN perturbation theory, at 0 K", "program": "dft", "known_error": "In our tests against measurements, in r²SCAN, electronic permittivities under 5, in transition metals' compounds, were typically 10% off (4 crystals), and static ones under 20 were 4% off (85, mostly measured at room temperature)."}, "notes": ["The indices and the reflectance, at normal incidence, hold well below the gap and above the vibrations, and the polarisability is by Clausius and Mossotti's relation. A single permittivity is a mean over directions, and the single index and the reflectance follow from the mean electronic permittivity. The principal indices are listed lowest first, and the birefringence is their spread.", "Tensors have x along a and y in the plane of a and b, and a Born tensor is that of the atom at its site's listed position, with a row for each direction of the field. An element's sites are numbered in the structure's order.", "The listed frequencies are harmonic, at Γ and transverse, with each degenerate set given once. Stability away from Γ wasn't calculated.", "The values leave out spin–orbit coupling.", "The remaining notes are on the crystal's structure and ground state.", "The gap in r²SCAN is typically 20 to 30% too narrow, by our tests."], "caution": "The crystal's structure or ground state is in some doubt; see the notes after the results.", "values": {"static_permittivity": 15.2, "electronic_permittivity": 3.79, "ionic_permittivity": 11.5, "refractive_index": 1.95, "principal_refractive_indices": [1.92, 1.957, 1.962], "birefringence": 0.042, "reflectance_below_the_gap": 0.103, "electronic_polarisability_Å3_per_formula_unit": 16.2, "static_permittivity_tensor": [[15.6, 0, 0], [0, 12.9, 0], [0, 0, 17.2]], "electronic_permittivity_tensor": [[3.69, 0, 0], [0, 3.85, 0], [0, 0, 3.83]], "born_charges_e": [{"site": "La", "mean": 3.97, "tensor": [[3.76, 0, 0], [0, 4.47, 0.18], [0, 0.27, 3.68]]}, {"site": "Hf", "mean": 5.07, "tensor": [[4.8, 0, 0], [0, 4.5, 0], [0, 0, 5.91]]}, {"site": "O1", "mean": -2.51, "tensor": [[-3.87, 0, 0], [0, -1.65, 0], [0, 0, -2.02]]}, {"site": "O2", "mean": -2.6, "tensor": [[-0.99, 0, 0], [0, -3.62, -0.66], [0, -0.85, -3.2]]}, {"site": "O3", "mean": -2.64, "tensor": [[-3.24, 0, 0], [0, -2.27, 0.39], [0, 0.41, -2.42]]}], "infrared_active_frequencies_cm-1": [76, 87, 145, 164, 180, 200, 215, 253, 271, 326, 333, 374, 396, 465, 483, 517, 541, 667], "permittivity_that_each_adds": [0.0, 0.89, 0.02, 0.31, 1.01, 0.45, 0.2, 0.5, 2.94, 2.56, 1.39, 0.17, 0.7, 0.03, 0.08, 0.0, 0.13, 0.08], "other_optical_frequencies_cm-1": [53, 84, 91, 102, 103, 111, 135, 146, 152, 152, 179, 189, 220, 282, 287, 311, 330, 338, 377, 404, 429, 432, 445, 447, 491, 630, 668], "highest_polar_longitudinal_frequency_cm-1": 719}, "structure": {"cell": {"a": 4.194, "b": 12.028, "c": 11.141}, "sites": [["La", "8f", 0, 0.1386, 0.0719], ["Hf", "4c", 0, 0.8311, 0.25], ["O", "4c", 0, 0.2839, 0.25], ["O", "8f", 0, 0.0504, 0.6204], ["O", "8f", 0, 0.2807, 0.5966]], "relaxed_in": "r²SCAN", "starting_structure": "a calculated one from the Materials Project"}, "ground_state": {"method": "r²SCAN", "program": "dft", "energy_above_hull_meV_per_atom": 107, "magnetic_order": "none"}, "notes_on_the_results": {"notes": ["Of the 11.5 that the ions add to the mean permittivity, 2.94 comes from the vibration at 271 cm⁻¹ (kinetic energy 74% O and 23% Hf), 2.56 from that at 326 cm⁻¹ (89% O and 10% La) and 1.39 from that at 333 cm⁻¹ (83% O and 15% Hf). The lowest vibration that adds 0.1 or more is at 87 cm⁻¹ (62% Hf and 34% La), and adds 0.89. The polar vibrations' mean frequency, weighted by what each adds and taken over inverse squares, is 207 cm⁻¹.", "The lowest optical vibration's kinetic energy is 79% Hf and 11% La, and the highest one's 99% O.", "The structure's symmetry forbids piezoelectricity.", "The remaining notes are on the crystal's structure and ground state.", "Another structure of this formula, one from the Materials Project in space group Pnma, lies 80 meV per atom below the crystal."]}, "run_times": {"this_property": ["r²SCAN DFPT Γ-point phonons, permittivity and Born charges with their ground state (16 atoms, 40 k-points, further k-points of its own for the field's response): 70 s on 16 vCPUs (Intel Xeon)."]}}